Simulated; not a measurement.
{"formula": "ScRhIrGa", "space_group": "F-43m", "property": "Mössbauer parameters", "of": {"nucleus": "193Ir"}, "method": {"name": "r²SCAN", "program": "dft", "known_error": "In our tests its isomer shifts missed 7 measured ones by 0.12 mm/s on average, of a range of 2.5, but none was in an alloy."}, "notes": ["The parameters are for atoms at rest. They are calculated with harder PAW data than usual. Velocities are for the γ ray of 73 keV.", "The isomer shift is against Ir metal, from the density at the nucleus by a straight line that is fitted to the measured shifts of 7 sites. So few sites make the known error itself unsure, and five of them are complex ions, which we calculated in salts of our own choice.", "The values leave out spin–orbit coupling."], "values": {"sites": {"Ir": {"isomer_shift_mm_per_s": -0.35, "quadrupole_splitting_mm_per_s": 0}}}, "structure": {"cell": {"a": 6.201}, "sites": [["Sc", "4a", 0, 0, 0], ["Rh", "4c", 0.25, 0.25, 0.25], ["Ir", "4d", 0.75, 0.75, 0.75], ["Ga", "4b", 0.5, 0.5, 0.5]], "relaxed_in": "r²SCAN", "starting_structure": "a calculated one from the Open Quantum Materials Database"}, "ground_state": {"method": "r²SCAN", "program": "dft", "energy_above_hull_meV_per_atom": 0, "magnetic_order": "none"}, "notes_on_the_results": {"notes": ["By Löwdin's projections, Ir's d orbitals hold 8.13 electrons. These counts move charge from anions to cations, so they compare only between sites with like neighbours, and to about 0.03 electron."]}, "run_times": {"this_property": ["r²SCAN single point with electric field gradients, 2 runs (4 atoms, 800 eV cutoff): 51 s (19×19×19 k-mesh) and 1.7 min (26×26×26 k-mesh) on 4 vCPUs (AMD EPYC).", "r²SCAN single point (4 atoms, 15×15×15 k-mesh): 15 s on 4 vCPUs (AMD EPYC).", "Together these used 11 vCPU-minutes."]}}